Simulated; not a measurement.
{"formula": "Zn2SeS", "space_group": "P3m1", "property": "band gap under pressure", "method": {"name": "r²SCAN, from cells of slightly less and more volume with the shape and atoms relaxed, at 0 K", "program": "dft", "known_error": "In our tests of r²SCAN on nine mostly stiff crystals without moments, the gap's dE/d ln V was on average 1.0 eV from the measured one and its dE/dP 7 meV per GPa, though a soft crystal's error per GPa can be many times that."}, "notes": ["The remaining notes are on the crystal's structure and ground state.", "The gap in r²SCAN is typically 20 to 30% too narrow, by our tests."], "caution": "The crystal's structure or ground state is in some doubt; see the notes after the results.", "structure": {"cell": {"a": 3.903, "c": 6.411}, "sites": [["Zn", "1a", 0, 0, 0], ["Zn", "1b", "1/3", "2/3", 0.4775], ["Se", "1a", 0, 0, 0.6166], ["S", "1b", "1/3", "2/3", 0.1136]], "relaxed_in": "r²SCAN", "starting_structure": "a calculated one from the Open Quantum Materials Database"}, "values": {"gap_slope_with_pressure_meV_per_GPa": 55.2, "gap_slope_with_log_volume_eV": -3.9, "least_direct_gap_slope_with_log_volume_eV": -3.9, "hydrostatic_bulk_modulus_GPa": 70.7}, "ground_state": {"method": "r²SCAN", "program": "dft", "energy_above_hull_meV_per_atom": 16, "band_gap_eV": 2.08, "magnetic_order": "none"}, "notes_on_the_results": {"notes": ["With 2% less and more volume (steps of 0.02 in ln V), and the shape and atoms relaxed, the pressure changes by +1.48 and −1.35 GPa, which is a bulk modulus of 70.7 GPa. Each 1% of volume changes a by 0.35% and c by 0.30%.", "The r²SCAN gap changes by +78 meV when squeezed and by −78 meV when stretched, so dE/d ln V is −3.90 eV and dE/dP is 55.2 meV per GPa.", "The gap stays direct, so the least direct gap has nearly the same slope.", "The remaining notes are on the crystal's structure and ground state.", "Another structure of this formula, one from the Materials Project in space group P-4m2, lies 6 meV per atom below the crystal."]}, "run_times": {"this_property": ["r²SCAN relaxation in a fixed cell, 5 runs (4 atoms, 450 k-points): from 7 s (2 steps) to 15 s (4 steps) on 4 vCPUs (AMD EPYC), summing to 54 s.", "r²SCAN single point with band energies, 3 runs (4 atoms, 144 k-points): from 5 s (bands at 38 k-points) to 5 s (bands at 51 k-points) on 4 vCPUs (AMD EPYC), summing to 15 s.", "Together these used 4.6 vCPU-minutes."]}}